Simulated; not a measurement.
{"material": "MgAl₂Se₄ on MoSTe", "family": "stacked monolayers of unlike semiconductors", "design": {"first": "MoSTe", "second": "MgAl2Se4"}, "what": "The band offsets of one monolayer on another. The barrier for an electron is the second sheet's conduction edge less the first's, and for a hole the first's valence edge less the second's. Where a sheet's two faces are of different elements, the one named last faces the other sheet. A polar sheet's free structure may be given either way up. No sheet's stability was tested. Structures are Cartesian, in Å.", "method": "Each free sheet is relaxed in r²SCAN+rVV10 within its structure type, after a rough relaxation in PBEsol. Its band edges against the vacuum are HSE06's, with r²SCAN's shift by spin–orbit coupling. A slightly strained common cell, relaxed in r²SCAN+rVV10, adds the dipole that joining makes. It stands for a twisted or incommensurate stack, on which the spacing and binding depend. The sheets' mixing of states and screening of each other are left out, as are excitons, and an alloy is one ordered cell. All is in VASP, without spin polarisation.", "check_against_measurements": {"summary": "No barrier for electrons was scored against a measurement in this family. Five between dichalcogenides of Mo, W or Pt were missed by 0.07 eV on average (Baranowski 2017, Li 2021, Catanzaro 2023, Zhao 2024, Zhang 2025). The one that was found for another sheet, from MoS₂ into BN, is converted from two measurements for holes that disagree (Xing 2020, Huberich 2026), and the calculation is 1.3 eV under their mean. The barrier for holes failed its check, mostly through doubtful measurements that it missed by up to 2.8 eV, as from WSe₂ into SnS₂ (Zribi 2019). It was 0.4 to 0.5 eV too small into BN from three dichalcogenides (Ulstrup 2019, Sushko 2020, Magorrian 2022), and 0.4 too large from MoSe₂ into PbI₂ (Xiao 2020). From WS₂ into GaS it is 0.97 eV, against 0.58 for stoichiometric GaS and 0.92 for a sulphur-poor film (Lu 2021). The least change below is a guess from those misses. No binding energy was checked.", "properties": {"barrier for electrons": {"bar": "unchecked", "least_change_taken_as_resolved": "0.6 eV"}}, "failed": {"barrier for holes": "an error in a change of 1.12 eV, against a bar of 0.35 and 1.07 for predicting no change, mostly through three doubtful measurements among nine"}}, "caution": "Some of these results are doubtful; see the notes after them.", "first": {"name": "MoSTe", "formula": "MoTeS", "structure_type": "trigonal prisms, like MoS₂", "edges_against_the_facing_vacuum_eV": {"r2SCAN": {"valence": -4.525, "conduction": -3.407}, "HSE06": {"valence": -4.752, "conduction": -3.243}, "HSE06_with_spin_orbit_shift": {"valence": -4.738, "conduction": -3.248}}, "edges_in_this_cell's_zone": ["0.06 Å⁻¹ from Γ", "K"], "gap_eV": 1.49, "least_direct_gap_eV": 1.747, "vacuum_rise_from_far_to_facing_side_eV": -1.564, "before_relaxing": {"symbols": ["S", "Mo", "Te"], "cell": [[3.1571, 0.0, 0.0], [-1.57855, 2.734129, 0.0], [0.0, 0.0, 17.622371]], "positions": [[-0.0, 1.822753, 7.0], [0.0, 0.0, 8.576602], [-0.0, 1.822753, 10.622371]]}, "relaxed": {"symbols": ["S", "Mo", "Te"], "cell": [[3.353592, 0.0, 0.0], [-1.676796, 2.904296, 0.0], [0.0, 0.0, 17.358721]], "positions": [[-0.0, 1.936197, 7.0], [-0.0, 0.0, 8.468787], [-0.0, 1.936197, 10.358721]]}}, "second": {"name": "MgAl2Se4", "formula": "MgAl2Se4", "structure_type": "octahedra between two planes of tetrahedra", "edges_against_the_facing_vacuum_eV": {"r2SCAN": {"valence": -5.153, "conduction": -3.225}, "HSE06": {"valence": -5.462, "conduction": -3.23}, "HSE06_with_spin_orbit_shift": {"valence": -5.329, "conduction": -3.228}}, "edges_in_this_cell's_zone": ["Γ", "Γ"], "gap_eV": 2.101, "least_direct_gap_eV": 2.101, "vacuum_rise_from_far_to_facing_side_eV": 0.0, "before_relaxing": {"symbols": ["Mg", "Se", "Se", "Al", "Al", "Se", "Se"], "cell": [[3.92225, 0.0, 0.0], [-1.961125, 3.396768, 0.0], [0.0, 0.0, 23.64387]], "positions": [[0.0, 0.0, 11.821935], [1.961125, 1.132256, 13.259772], [-0.0, 2.264512, 10.384098], [1.961125, 1.132256, 15.570261], [-0.0, 2.264512, 8.073609], [0.0, 0.0, 16.64387], [0.0, 0.0, 7.0]]}, "relaxed": {"symbols": ["Mg", "Se", "Se", "Al", "Al", "Se", "Se"], "cell": [[3.870182, 0.0, 0.0], [-1.935091, 3.351676, 0.0], [0.0, 0.0, 23.573022]], "positions": [[0.0, 0.0, 11.786511], [1.935091, 1.117225, 13.23052], [0.0, 2.234451, 10.342501], [1.935091, 1.117225, 15.516418], [0.0, 2.234451, 8.056604], [0.0, 0.0, 16.573022], [0.0, 0.0, 7.0]]}}, "alignment": "type II, with electrons in MgAl₂Se₄ and holes in MoSTe, 1.46 eV apart", "barriers_from_first_into_second_eV": {"electron": -0.025, "hole": 0.636}, "stack": {"principal_strains": [[-0.0003, -0.0003], [0.0003, 0.0003]], "spacing_A": 3.775, "rigid_binding_meV_per_A2": 14.16, "rise_of_second_sheet_by_the_dipole_eV": -0.045, "before_relaxing": {"symbols": ["S", "Mo", "Te", "S", "Mo", "Te", "S", "Mo", "Te", "S", "Mo", "Te", "Mg", "Se", "Se", "Al", "Al", "Se", "Se", "Mg", "Se", "Se", "Al", "Al", "Se", "Se", "Mg", "Se", "Se", "Al", "Al", "Se", "Se"], "cell": [[6.705268, 0.0, 0.0], [-3.352634, 5.806933, 0.0], [0.0, 0.0, 30.360743]], "positions": [[0.0, 1.935644, 7.0], [0.0, 0.0, 8.468787], [0.0, 1.935644, 10.358721], [-1.676317, 4.83911, 7.0], [-1.676317, 2.903466, 8.468787], [-1.676317, 4.83911, 10.358721], [3.352634, 1.935644, 7.0], [3.352634, 0.0, 8.468787], [3.352634, 1.935644, 10.358721], [1.676317, 4.83911, 7.0], [1.676317, 2.903466, 8.468787], [1.676317, 4.83911, 10.358721], [3.662634, 2.105644, 18.574232], [1.427545, 2.105645, 17.130223], [2.545089, 0.17, 20.018242], [1.427545, 2.105645, 14.844325], [2.545089, 0.17, 22.304139], [3.662634, 2.105644, 13.787721], [3.662634, 2.105644, 23.360743], [0.31, 4.041289, 18.574232], [-1.925089, 4.041289, 17.130223], [-0.807545, 2.105644, 20.018242], [-1.925089, 4.041289, 14.844325], [-0.807545, 2.105644, 22.304139], [0.31, 4.041289, 13.787721], [0.31, 4.041289, 23.360743], [0.31, 0.17, 18.574232], [4.780179, 0.17, 17.130223], [2.545089, 4.041288, 20.018242], [4.780179, 0.17, 14.844325], [2.545089, 4.041288, 22.304139], [0.31, 0.17, 13.787721], [0.31, 0.17, 23.360743]]}, "relaxed": {"symbols": ["S", "Mo", "Te", "S", "Mo", "Te", "S", "Mo", "Te", "S", "Mo", "Te", "Mg", "Se", "Se", "Al", "Al", "Se", "Se", "Mg", "Se", "Se", "Al", "Al", "Se", "Se", "Mg", "Se", "Se", "Al", "Al", "Se", "Se"], "cell": [[6.705268, 0.0, 0.0], [-3.352634, 5.806933, 0.0], [0.0, 0.0, 30.704162]], "positions": [[0.000818, 1.935656, 7.00146], [0.002364, 0.001283, 8.472855], [0.000242, 1.937823, 10.365074], [-1.675832, 4.839682, 7.001471], [5.03078, 2.904381, 8.46909], [-1.674118, 4.837997, 10.36492], [3.353264, 1.935967, 7.0], [3.353992, -0.001909, 8.468548], [3.350447, 1.93439, 10.349329], [1.678644, 4.840413, 7.001311], [1.675352, 2.905525, 8.46856], [1.680859, 4.841708, 10.363669], [3.652259, 2.101006, 18.925695], [1.427368, 2.105444, 17.476366], [2.545725, 0.170173, 20.361593], [1.428362, 2.106483, 15.193873], [2.546494, 0.17077, 22.650303], [3.666739, 2.107902, 14.146224], [3.662862, 2.106064, 23.704162], [0.29946, 4.036459, 18.926201], [-1.924717, 4.042289, 17.477828], [-0.807031, 2.105614, 20.361468], [-1.922167, 4.043095, 15.195691], [-0.806184, 2.106318, 22.650318], [0.309381, 4.041325, 14.132277], [0.310161, 4.041687, 23.704072], [0.299642, 0.164812, 18.926707], [4.78064, 0.169352, 17.477032], [2.545564, 4.041157, 20.361525], [4.783638, 0.169891, 15.194713], [2.546487, 4.041918, 22.650323], [0.309973, 0.169457, 14.130096], [0.310139, 0.170348, 23.704024]]}}, "notes_on_the_results": {"warnings": ["One barrier is too near zero for this method to settle the type of alignment."]}, "run_times": ["r²SCAN+rVV10 relaxation of a free sheet in VASP, on 10×10 k-points (3 atoms): 472 s on 16 vCPUs (Intel Xeon).", "r²SCAN and HSE06 bands of a free sheet in VASP, on 18×18 k-points (3 atoms): 262 s on 16 vCPUs (Intel Xeon).", "r²SCAN bands of a free sheet with spin–orbit coupling in VASP, on 36×36 k-points (3 atoms): 470 s on 16 vCPUs (Intel Xeon).", "r²SCAN+rVV10 relaxation of a free sheet in VASP, on 8×8 k-points (7 atoms): 272 s on 16 vCPUs (AMD EPYC).", "r²SCAN and HSE06 bands of a free sheet in VASP, on 12×12 k-points (7 atoms): 394 s on 16 vCPUs (AMD EPYC).", "r²SCAN bands of a free sheet with spin–orbit coupling in VASP, on 24×24 k-points (7 atoms): 183 s on 16 vCPUs (AMD EPYC).", "r²SCAN+rVV10 search for the stack's spacing in VASP, on 3×3 k-points (33 atoms): 981 s on 16 vCPUs (AMD EPYC).", "r²SCAN+rVV10 relaxation of the stack in VASP, on 3×3 k-points (33 atoms): 1,139 s on 16 vCPUs (AMD EPYC).", "r²SCAN+rVV10 energy and dipole of the stack in VASP, on 3×3 k-points (33 atoms): 538 s on 16 vCPUs (AMD EPYC).", "r²SCAN+rVV10 energy and dipole of the stack's lower sheet in VASP, on 3×3 k-points (12 atoms): 128 s on 16 vCPUs (AMD EPYC).", "r²SCAN+rVV10 energy and dipole of the stack's upper sheet in VASP, on 3×3 k-points (21 atoms): 283 s on 16 vCPUs (Intel Xeon)."]}